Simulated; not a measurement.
{"formula": "CaAgGa2", "space_group": "Cmcm", "property": "plasma frequency and Fermi velocity", "method": {"name": "r²SCAN", "program": "The DFT code and BoltzTraP2 26.3.1", "known_error": "In our tests on 28 metals, its plasma frequencies missed the measured ones by 13% in the median and were mostly too high, most of all in the magnets Fe and FeSn, at 1.7 and 2.6 times the measured."}, "notes": ["BoltzTraP2 interpolated the bands from 548 irreducible k-points. The sums over the Fermi surface are at 300 K, without spin–orbit coupling. The plasma frequency is Drude's, unscreened. All electrons are taken to have one mean free path λ, which isn't calculated. Correlations that make electrons heavier are left out."], "caution": "The crystal's structure or ground state is in some doubt; see the notes after the results.", "values": {"plasma_frequency_eV": 4.67, "rms_fermi_velocity_1e5_m_per_s": 7.62, "resistivity_times_mean_free_path_1e-16_ohm_m2": 18.1, "lowest_plasma_frequency_eV": 4.46, "highest_plasma_frequency_eV": 4.87, "resistivity_times_mean_free_path_along_best_axis_1e-16_ohm_m2": 16.8, "resistivity_times_mean_free_path_along_worst_axis_1e-16_ohm_m2": 20.1}, "structure": {"cell": {"a": 4.576, "b": 10.323, "c": 6.765}, "sites": [["Ca", "4c", 0, 0.0937, 0.25], ["Ag", "4c", 0, 0.7974, 0.25], ["Ga", "8f", 0, 0.38, 0.0598]], "relaxed_in": "r²SCAN", "starting_structure": "a calculated one from the Open Quantum Materials Database"}, "ground_state": {"method": "r²SCAN", "program": "dft", "energy_above_hull_meV_per_atom": 32, "magnetic_order": "none"}, "notes_on_the_results": {"notes": ["The plasma frequency is 4.87 eV along b, 4.67 along a and 4.46 along c, with a root mean square of 4.67. On their own k-mesh, these sums have 0.29 states per eV and atom at the Fermi level.", "The resistivity times λ is 16.8 × 10⁻¹⁶ Ω m² along b, 17.5 along a and 20.1 along c, with a harmonic mean of 18.1.", "The remaining notes are on the crystal's structure and ground state.", "Another structure of this formula, one built by analogy with a form of LiCaGa₂, in space group Pnma, lies 28 meV per atom below the crystal."]}, "run_times": {"this_property": ["r²SCAN single point with band energies (8 atoms, 300 k-points, bands at 90 k-points): 23 s on 4 vCPUs (Intel Xeon).", "r²SCAN single point with band energies, 4 runs (8 atoms, 300 k-points): from 11 s (bands at 240 k-points) to 16 s (bands at 320 k-points) on 16 vCPUs (AMD EPYC), summing to 58 s.", "BoltzTraP2, band interpolation and Boltzmann transport, 3 runs (8 atoms, 5 bands): from 11 s (90 irreducible k-points) to 11 s (548 irreducible k-points) on 4 vCPUs (AMD EPYC), summing to 33 s.", "Together these used 19 vCPU-minutes."]}}